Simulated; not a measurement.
{"material": "amorphous SiO₂/largely crystalline HfO₂ with an oxide layer of 75% In and 25% Ta", "family": "dipole layers between amorphous silica and largely crystalline hafnia", "design": {"dopant": "Ta", "codopant": "In", "share": 75}, "added_cations_1e14_per_cm2": {"In": 5.44, "Ta": 1.81}, "method": "Learned potentials made this structure. NEP89 quenched the two films, and PET-MAD relaxed them, and then, with every mass set to 25 u, melted the middle of the stack at 5000 K, held it at 3200 K for 4.5 ps, cooled it to 1400 K in 9 ps and then to 100 K, and relaxed it. r²SCAN at 500 eV (PAW, Γ point, dipole correction) then relaxed it for up to 12 steps, towards 0.12 eV/Å. Atoms tagged 0 stayed where the potentials put them, and those tagged 2 moved as one body. The undoped stacks' and crystalline oxides' values were calculated beforehand in the DFT code, with the same PAW files. A threshold shift is the vacuum step of a blank, which is the same stack with a layer of HfO₂, less this stack's.", "check_against_measurements": "This method missed its check: for six elements, differences between mean shifts were 0.32 V off, where 0.25 was allowed and predicting no change gives 0.44. That supports a large change's direction, and not its size. The other quantities are unchecked. No measured shift was compared for In.", "limits": "There is no silicon channel, gate metal or fixed charge, and the layer was put at the interface by hand. The potentials have no explicit long-range electrostatics. PET-MAD's energies favour large dipoles more than r²SCAN's do, so it probably exaggerates differences between layers. The slab's free faces can set its gap. The melt's height is fixed by an assumed volume for each oxide, which the added thickness mostly repeats.", "note": "This is one small glass. Its step scatters from glass to glass by 0.6 to 1.2 V, depending on the layer, so only the mean of many is a prediction. A state's shares are as the DFT code divides it among the atoms, and another division would give other shares.", "zero_of_the_shifts": "The blank only adds HfO₂ to HfO₂, which should shift nothing, yet its vacuum step lies 0.26 ± 0.05 V from that of the stack with no layer, for an unknown cause. So the zero of these shifts is unsure by about that much, and those from the blank were mostly more negative than the measured ones. This layer's mean shift is negative from the blank and positive from the stack with no layer, so the calculation doesn't show which way it moves a threshold.", "threshold_shift_of_all_cells_V": {"mean": -0.159, "standard_error": 0.066, "cells": 127, "mean_from_the_stack_with_no_layer": 0.106}, "r2SCAN": {"vacuum_step_hafnia_less_silica_eV": -1.597, "slab_gap_eV": 2.809, "highest_filled_state_shares": {"Si": 0.03, "O": 0.94, "Hf": 0.01, "In": 0.02, "Ta": 0.0}, "lowest_empty_state_shares": {"Si": 0.03, "O": 0.5, "Hf": 0.05, "In": 0.4, "Ta": 0.03}, "threshold_shift_V": 0.349, "largest_force_left_eV_per_angstrom": 0.119, "dopants": {"In": {"effective_coordination_number": 4.57, "oxygen_bond_angstrom": 2.136, "share_of_its_oxygens_on_Si": 0.41, "share_of_its_oxygens_on_Hf": 0.73}, "Ta": {"effective_coordination_number": 5.01, "oxygen_bond_angstrom": 1.937, "share_of_its_oxygens_on_Si": 0.4, "share_of_its_oxygens_on_Hf": 0.6}}, "Si_O_Si_bridges": 37, "oxygens_on_one_Si": 22, "O_O_bonds": 0}, "structure_from_the_learned_potentials": {"cell_angstrom": [10.5, 10.5, 29.0], "elements": "Si O O O O O O Si O Si O O Si O Si Si O O O O O O O Si O Si Si Si O Si O O Si O Si O O O Si Si O O O O O O Si Si O O O O O O Si Si O O O O O Si Si O O O O Si O Si O Si Hf O O Hf O O Hf Hf Hf O O Hf O O Hf O O O O O O Hf Hf O O Hf O O O O O O O O Hf O O Hf O O Hf Hf O O Hf O O O O O O Hf O Hf O O O Hf O O O Hf Hf Hf Hf O O O O O Hf Hf O In In Ta O In O O O O O In O O O In O Ta O O O In", "tags": "1110101010101110100110010101011000111110100101100001110011010011010000012111122211122211212122121112111211122212212212112221211112122121212122221111111111111111111111", "positions_angstrom": [[7.992, 3.67, 11.809], [5.884, 9.063, 10.224], [1.51, 4.118, 17.284], [4.388, 4.452, 6.084], [2.393, 9.62, 11.835], [7.135, 4.186, 6.017], [1.136, 7.17, 11.633], [8.097, 5.47, 6.393], [10.402, 9.44, 11.486], [2.338, 1.19, 5.828], [6.262, 1.195, 9.834], [5.652, 2.505, 7.462], [5.683, 7.556, 9.671], [7.027, 6.617, 9.823], [2.883, 5.267, 14.216], [0.326, 8.301, 8.454], [4.613, 9.885, 18.16], [5.387, 7.601, 8.062], [7.51, 8.94, 6.995], [5.156, 7.606, 19.527], [4.417, 8.092, 13.21], [2.685, 3.723, 7.796], [7.8, 0.941, 7.586], [1.549, 2.784, 10.738], [9.202, 10.196, 5.44], [2.148, 0.515, 12.666], [0.176, 9.542, 5.771], [4.642, 6.794, 12.308], [9.549, 5.746, 5.692], [6.633, 10.401, 10.772], [7.962, 2.228, 14.95], [5.148, 8.707, 5.8], [6.307, 1.23, 8.233], [0.181, 9.492, 7.385], [1.309, 8.687, 11.112], [3.566, 5.657, 12.808], [9.514, 8.104, 9.428], [4.534, 6.949, 10.67], [7.332, 5.174, 9.134], [5.132, 10.328, 6.056], [0.964, 0.371, 13.811], [1.743, 5.409, 5.856], [5.978, 4.854, 8.298], [7.218, 7.625, 14.886], [0.517, 6.892, 7.663], [3.044, 2.396, 9.996], [0.618, 2.755, 17.493], [0.481, 6.482, 6.089], [0.49, 7.967, 5.304], [2.345, 2.781, 5.371], [3.814, 0.568, 5.511], [5.248, 7.636, 16.936], [1.531, 8.652, 9.493], [3.116, 3.765, 14.727], [2.765, 4.144, 6.226], [6.256, 7.944, 6.731], [7.644, 4.018, 10.248], [6.652, 3.449, 12.771], [8.501, 5.274, 7.968], [8.777, 5.055, 12.29], [6.557, 0.323, 5.393], [7.849, 10.387, 6.324], [5.542, 8.576, 18.279], [8.344, 7.899, 11.946], [1.267, 0.123, 5.199], [0.798, 2.569, 9.301], [5.297, 0.058, 7.682], [2.272, 2.344, 8.542], [1.971, 1.234, 7.412], [5.749, 4.013, 6.908], [7.004, 6.656, 6.113], [9.054, 8.835, 10.814], [10.19, 2.217, 23.366], [1.126, 8.327, 15.297], [8.036, 3.798, 20.084], [8.59, 5.753, 19.194], [10.154, 0.143, 19.826], [3.793, 3.966, 23.792], [2.35, 7.464, 22.271], [4.941, 5.714, 23.359], [6.786, 6.268, 16.389], [6.63, 5.529, 18.466], [9.524, 2.651, 17.99], [10.189, 5.716, 23.374], [6.19, 5.715, 21.774], [6.232, 0.464, 23.74], [9.8, 2.094, 19.932], [2.398, 4.048, 20.213], [9.041, 7.467, 23.801], [6.455, 1.45, 17.572], [9.044, 0.473, 23.801], [2.532, 0.426, 20.197], [9.042, 3.965, 23.796], [4.939, 9.212, 23.364], [1.259, 9.268, 19.54], [0.94, 9.21, 21.789], [0.877, 1.753, 16.285], [1.061, 10.273, 15.815], [3.683, 5.388, 18.305], [0.984, 3.968, 23.739], [5.96, 10.25, 15.434], [1.279, 5.48, 14.18], [8.734, 6.255, 17.158], [3.468, 9.213, 21.977], [10.363, 5.011, 19.341], [6.14, 6.212, 12.599], [0.296, 5.648, 12.474], [8.72, 2.217, 21.977], [0.984, 0.466, 23.739], [7.606, 7.466, 22.267], [7.501, 5.119, 14.762], [3.792, 7.464, 23.791], [10.191, 9.216, 23.376], [3.111, 2.285, 19.622], [8.719, 9.218, 21.99], [3.464, 5.715, 21.976], [4.608, 0.702, 16.604], [0.947, 2.215, 21.783], [2.152, 7.463, 20.075], [3.451, 6.062, 15.524], [0.938, 5.719, 21.787], [3.471, 2.213, 21.982], [6.233, 3.971, 23.739], [5.101, 5.616, 19.697], [3.793, 0.462, 23.795], [1.682, 5.714, 19.073], [10.052, 8.199, 19.105], [5.128, 2.299, 15.3], [4.918, 3.447, 19.754], [7.607, 0.467, 22.273], [3.215, 10.016, 15.674], [8.718, 5.718, 21.986], [6.232, 7.461, 23.735], [8.508, 9.23, 19.672], [7.604, 3.968, 22.267], [3.668, 4.075, 16.598], [4.939, 2.214, 23.372], [7.878, 7.364, 20.214], [6.193, 2.221, 21.789], [1.473, 6.81, 17.415], [0.983, 7.467, 23.749], [6.193, 9.21, 21.782], [2.355, 3.964, 22.266], [2.356, 0.463, 22.268], [3.562, 0.921, 13.236], [6.59, 2.332, 19.42], [3.006, 7.936, 16.333], [7.814, 6.704, 13.386], [7.147, 9.054, 18.183], [7.716, 0.473, 16.285], [9.421, 10.43, 15.338], [7.837, 0.762, 20.114], [3.64, 2.262, 17.656], [5.643, 4.566, 16.185], [6.452, 0.16, 12.33], [0.019, 6.694, 15.914], [1.551, 9.72, 17.688], [8.198, 10.133, 10.462], [9.648, 6.651, 14.021], [9.521, 1.199, 13.597], [8.978, 2.415, 12.081], [6.522, 3.378, 14.665], [1.164, 4.168, 11.464], [1.145, 2.2, 18.966], [1.33, 1.609, 11.798], [4.984, 9.997, 13.576]]}, "structure_after_r2SCAN": {"cell_angstrom": [10.5, 10.5, 29.0], "elements": "Si O O O O O O Si O Si O O Si O Si Si O O O O O O O Si O Si Si Si O Si O O Si O Si O O O Si Si O O O O O O Si Si O O O O O O Si Si O O O O O Si Si O O O O Si O Si O Si Hf O O Hf O O Hf Hf Hf O O Hf O O Hf O O O O O O Hf Hf O O Hf O O O O O O O O Hf O O Hf O O Hf Hf O O Hf O O O O O O Hf O Hf O O O Hf O O O Hf Hf Hf Hf O O O O O Hf Hf O In In Ta O In O O O O O In O O O In O Ta O O O In", "tags": "1110101010101110100110010101011000111110100101100001110011010011010000012111122211122211212122121112111211122212212212112221211112122121212122221111111111111111111111", "positions_angstrom": [[8.386, 3.696, 11.687], [6.206, 9.107, 10.107], [2.195, 3.98, 17.079], [4.388, 4.452, 6.084], [2.744, 9.756, 11.472], [7.135, 4.186, 6.017], [1.492, 7.3, 11.624], [8.097, 5.47, 6.393], [10.673, 9.541, 11.442], [2.338, 1.19, 5.828], [6.354, 1.222, 9.833], [5.652, 2.505, 7.462], [5.822, 7.615, 9.644], [7.097, 6.599, 9.807], [3.278, 5.094, 14.064], [0.326, 8.301, 8.454], [5.308, 9.754, 18.072], [5.387, 7.601, 8.062], [7.51, 8.94, 6.995], [5.864, 7.42, 19.405], [4.602, 8.05, 13.346], [2.685, 3.723, 7.796], [7.8, 0.941, 7.586], [1.71, 2.82, 10.738], [9.202, 10.196, 5.44], [2.617, 0.557, 12.455], [0.176, 9.542, 5.771], [4.899, 6.834, 12.327], [9.549, 5.746, 5.692], [6.864, 10.455, 10.733], [8.552, 2.128, 14.748], [5.148, 8.707, 5.8], [6.307, 1.23, 8.233], [0.181, 9.492, 7.385], [1.573, 8.776, 10.99], [3.859, 5.612, 12.657], [9.586, 8.135, 9.486], [4.705, 7.13, 10.727], [7.357, 5.156, 9.122], [5.132, 10.328, 6.056], [1.576, 0.187, 13.658], [1.743, 5.409, 5.856], [5.978, 4.854, 8.298], [7.703, 7.556, 14.868], [0.517, 6.892, 7.663], [3.128, 2.335, 9.945], [1.313, 2.622, 17.303], [0.481, 6.482, 6.089], [0.49, 7.967, 5.304], [2.345, 2.781, 5.371], [3.814, 0.568, 5.511], [5.811, 7.489, 16.82], [1.618, 8.642, 9.376], [3.571, 3.584, 14.488], [2.765, 4.144, 6.226], [6.256, 7.944, 6.731], [7.805, 4.015, 10.197], [7.094, 3.441, 12.691], [8.501, 5.274, 7.968], [9.158, 5.12, 12.113], [6.557, 0.323, 5.393], [7.849, 10.387, 6.324], [6.193, 8.408, 18.16], [8.588, 8.029, 11.97], [1.267, 0.123, 5.199], [0.846, 2.59, 9.369], [5.297, 0.058, 7.682], [2.272, 2.344, 8.542], [1.971, 1.234, 7.412], [5.749, 4.013, 6.908], [7.004, 6.656, 6.113], [9.262, 8.97, 10.84], [11.01, 2.058, 23.142], [1.755, 8.207, 15.112], [8.8, 3.61, 19.877], [9.273, 5.536, 19.004], [10.944, 0.004, 19.683], [4.612, 3.806, 23.569], [3.17, 7.305, 22.047], [5.761, 5.555, 23.135], [7.392, 6.127, 16.305], [7.295, 5.352, 18.341], [10.23, 2.508, 17.802], [11.008, 5.557, 23.151], [7.01, 5.556, 21.55], [7.052, 0.305, 23.516], [10.551, 1.927, 19.741], [3.183, 3.937, 19.999], [9.861, 7.308, 23.578], [7.142, 1.311, 17.366], [9.864, 0.314, 23.577], [3.3, 0.274, 19.98], [9.862, 3.806, 23.572], [5.759, 9.052, 23.141], [2.033, 9.138, 19.284], [1.76, 9.05, 21.566], [1.566, 1.622, 16.096], [1.689, 10.15, 15.63], [4.389, 5.201, 18.065], [1.803, 3.808, 23.515], [6.567, 10.156, 15.279], [1.666, 5.355, 14.125], [9.373, 6.08, 16.984], [4.288, 9.054, 21.753], [11.084, 4.907, 19.109], [6.432, 6.326, 12.598], [0.672, 5.74, 12.414], [9.54, 2.058, 21.753], [1.804, 0.307, 23.516], [8.426, 7.307, 22.044], [8.021, 5.055, 14.606], [4.612, 7.305, 23.568], [11.011, 9.056, 23.153], [3.838, 2.142, 19.427], [9.539, 9.059, 21.766], [4.284, 5.556, 21.752], [5.273, 0.54, 16.523], [1.767, 2.056, 21.56], [2.895, 7.315, 19.844], [4.011, 5.839, 15.32], [1.758, 5.56, 21.564], [4.291, 2.054, 21.759], [7.053, 3.812, 23.516], [5.711, 5.419, 19.527], [4.613, 0.303, 23.572], [2.406, 5.582, 18.815], [10.803, 8.203, 18.674], [5.639, 2.229, 15.187], [5.663, 3.268, 19.568], [8.426, 0.308, 22.049], [3.903, 9.953, 15.395], [9.538, 5.558, 21.763], [7.052, 7.302, 23.512], [9.266, 9.085, 19.416], [8.423, 3.808, 22.044], [4.292, 3.863, 16.326], [5.759, 2.055, 23.148], [8.742, 7.214, 19.99], [7.013, 2.062, 21.565], [2.167, 6.685, 17.193], [1.802, 7.308, 23.525], [7.013, 9.051, 21.559], [3.174, 3.805, 22.043], [3.176, 0.304, 22.045], [4.045, 1.002, 12.903], [7.339, 2.173, 19.215], [3.689, 7.789, 15.994], [8.182, 6.694, 13.311], [7.802, 8.845, 18.014], [8.358, 0.333, 16.02], [10.07, 10.337, 15.098], [8.606, 0.612, 19.875], [4.3, 2.113, 17.482], [6.267, 4.419, 16.083], [6.731, 0.113, 12.3], [0.619, 6.604, 15.765], [2.396, 9.622, 17.45], [8.46, 10.298, 10.465], [10.072, 6.704, 13.9], [10.163, 1.127, 13.288], [9.426, 2.48, 11.922], [7.091, 3.267, 14.564], [1.493, 4.247, 11.411], [1.872, 2.088, 18.774], [1.552, 1.694, 11.887], [5.28, 9.988, 13.56]]}, "run_times": ["melt and quench of 2 cells with the learned potential PET-MAD, 64 runs (166 atoms): 2,047 to 6,101 s each on 4 vCPUs (AMD EPYC, Intel Xeon).", "r²SCAN relaxation, 128 runs (166 atoms): 127 to 1,337 s each on 16 vCPUs (AMD EPYC, Intel Xeon).", "HSE06 single point, 4 runs (166 atoms): 655 to 1,292 s each on 16 vCPUs (AMD EPYC, Intel Xeon)."]}